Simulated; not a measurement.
{"formula": "SrLa2ZnO5", "space_group": "I4/mcm", "property": "band gap under pressure", "method": {"name": "r²SCAN, from cells of slightly less and more volume with the shape and atoms relaxed, at 0 K", "program": "dft", "known_error": "In our tests of r²SCAN on nine mostly stiff crystals without moments, the gap's dE/d ln V was on average 1.0 eV from the measured one and its dE/dP 7 meV per GPa, though a soft crystal's error per GPa can be many times that."}, "notes": ["The remaining notes are on the crystal's structure and ground state.", "The gap in r²SCAN is typically 20 to 30% too narrow, by our tests."], "caution": "Some of these results are doubtful; see the notes after them.", "values": {"gap_slope_with_pressure_meV_per_GPa": -9.3, "gap_slope_with_log_volume_eV": 1.06, "least_direct_gap_slope_with_log_volume_eV": 0.26, "hydrostatic_bulk_modulus_GPa": 114}, "structure": {"cell": {"a": 6.839, "c": 11.403}, "sites": [["Sr", "4a", 0, 0, 0.25], ["La", "8h", 0.1732, 0.6732, 0], ["Zn", "4b", 0, 0.5, 0.25], ["O", "4c", 0, 0, 0], ["O", "16l", 0.1494, 0.6494, 0.3632]], "relaxed_in": "r²SCAN", "starting_structure": "a calculated one from the Alexandria database"}, "ground_state": {"method": "r²SCAN", "program": "dft", "energy_above_hull_meV_per_atom": 36, "band_gap_eV": 3.7, "magnetic_order": "none"}, "notes_on_the_results": {"notes": ["With 2% less and more volume (steps of 0.02 in ln V), and the shape and atoms relaxed, the pressure changes by +2.38 and −2.20 GPa, which is a bulk modulus of 114 GPa. Each 1% of volume changes a by 0.34% and c by 0.32%.", "The r²SCAN gap changes by −20 meV when squeezed and by +23 meV when stretched, so dE/d ln V is 1.06 eV and dE/dP is −9.3 meV per GPa.", "The least direct gap changes by −4 meV when squeezed and by +7 meV when stretched, so its dE/d ln V is 0.26 eV and its dE/dP is −2.3 meV per GPa.", "A slope of under 1 eV in the volume is within the method's error, so even its sign is unsure."]}, "run_times": {"this_property": ["r²SCAN relaxation in a fixed cell, 5 runs (18 atoms, 144 k-points): from 4 s (1 step) to 17 s (4 steps) on 16 vCPUs (AMD EPYC), summing to 48 s.", "r²SCAN single point with band energies, 3 runs (18 atoms, 32 k-points, bands at 36 k-points): 15 to 17 s each on 4 vCPUs (AMD EPYC), summing to 49 s.", "Together these used 16 vCPU-minutes."]}}